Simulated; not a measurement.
{"material": "amorphous SiO₂/largely crystalline HfO₂ with an oxide layer of 75% Mg and 25% Ge", "family": "dipole layers between amorphous silica and largely crystalline hafnia", "design": {"dopant": "Ge", "codopant": "Mg", "share": 75}, "added_cations_1e14_per_cm2": {"Ge": 1.81, "Mg": 5.44}, "method": "Learned potentials made this structure. NEP89 quenched the two films, and PET-MAD relaxed them, and then, with every mass set to 25 u, melted the middle of the stack at 5000 K, held it at 3200 K for 4.5 ps, cooled it to 1400 K in 9 ps and then to 100 K, and relaxed it. r²SCAN at 500 eV (PAW, Γ point, dipole correction) then relaxed it for up to 12 steps, towards 0.12 eV/Å. Atoms tagged 0 stayed where the potentials put them, and those tagged 2 moved as one body. The undoped stacks' and crystalline oxides' values were calculated beforehand in the DFT code, with the same PAW files. A threshold shift is the vacuum step of a blank, which is the same stack with a layer of HfO₂, less this stack's.", "check_against_measurements": "This method missed its check: for six elements, differences between mean shifts were 0.32 V off, where 0.25 was allowed and predicting no change gives 0.44. That supports a large change's direction, and not its size. The other quantities are unchecked. No measured shift was compared for Ge.", "limits": "There is no silicon channel, gate metal or fixed charge, and the layer was put at the interface by hand. The potentials have no explicit long-range electrostatics. PET-MAD's energies favour large dipoles more than r²SCAN's do, so it probably exaggerates differences between layers. The slab's free faces can set its gap. The melt's height is fixed by an assumed volume for each oxide, which the added thickness mostly repeats.", "note": "This is one small glass. Its step scatters from glass to glass by 0.6 to 1.2 V, depending on the layer, so only the mean of many is a prediction. A state's shares are as the DFT code divides it among the atoms, and another division would give other shares.", "zero_of_the_shifts": "The blank only adds HfO₂ to HfO₂, which should shift nothing, yet its vacuum step lies 0.26 ± 0.05 V from that of the stack with no layer, for an unknown cause. So the zero of these shifts is unsure by about that much, and those from the blank were mostly more negative than the measured ones.", "threshold_shift_of_all_cells_V": {"mean": -0.305, "standard_error": 0.086, "cells": 127, "mean_from_the_stack_with_no_layer": -0.042}, "r2SCAN": {"vacuum_step_hafnia_less_silica_eV": -2.651, "slab_gap_eV": 2.81, "highest_filled_state_shares": {"Si": 0.04, "O": 0.95, "Hf": 0.0, "Mg": 0.01, "Ge": 0.0}, "lowest_empty_state_shares": {"Si": 0.0, "O": 0.4, "Hf": 0.6, "Mg": 0.0, "Ge": 0.0}, "threshold_shift_V": 1.403, "largest_force_left_eV_per_angstrom": 0.049, "dopants": {"Ge": {"effective_coordination_number": 3.92, "oxygen_bond_angstrom": 1.742, "share_of_its_oxygens_on_Si": 0.38, "share_of_its_oxygens_on_Hf": 0.62}, "Mg": {"effective_coordination_number": 4.58, "oxygen_bond_angstrom": 2.052, "share_of_its_oxygens_on_Si": 0.42, "share_of_its_oxygens_on_Hf": 0.75}}, "Si_O_Si_bridges": 40, "oxygens_on_one_Si": 16, "O_O_bonds": 0}, "structure_from_the_learned_potentials": {"cell_angstrom": [10.5, 10.5, 28.0], "elements": "Si O O O O O O Si O Si O O Si O Si Si O O O O O O O Si O Si Si Si O Si O O Si O Si O O O Si Si O O O O O O Si Si O O O O O O Si Si O O O O O Si Si O O O O Si O Si O Si Hf O O Hf O O Hf Hf Hf O O Hf O O Hf O O O O O O Hf Hf O O Hf O O O O O O O O Hf O O Hf O O Hf Hf O O Hf O O O O O O Hf O Hf O O O Hf O O O Hf Hf Hf Hf O O O O O Hf Hf O O O Mg Mg O Ge Ge Mg Mg Mg O Mg O O O O O", "tags": "111010101010111010011001010101100011111010010110000111001101001101000001211112221112221121212212111211121112221221221211222121111212212121212222111111111111111111", "positions_angstrom": [[7.467, 4.275, 11.715], [0.562, 8.441, 12.377], [0.255, 5.86, 13.32], [4.388, 4.452, 6.106], [0.282, 6.342, 10.756], [7.135, 4.186, 6.039], [1.957, 2.406, 11.904], [8.097, 5.47, 6.414], [8.656, 5.305, 12.082], [2.338, 1.19, 5.85], [6.212, 1.119, 9.859], [5.652, 2.505, 7.483], [5.355, 8.099, 9.667], [6.858, 8.858, 10.03], [7.116, 5.809, 15.566], [0.326, 8.301, 8.475], [5.179, 0.124, 12.382], [5.387, 7.601, 8.083], [7.51, 8.94, 7.017], [5.207, 9.765, 15.057], [3.425, 4.634, 11.072], [2.685, 3.723, 7.818], [7.8, 0.941, 7.607], [0.567, 2.398, 11.012], [9.202, 10.196, 5.461], [6.016, 10.359, 10.952], [0.176, 9.542, 5.793], [10.273, 5.299, 11.902], [9.549, 5.746, 5.713], [3.42, 3.017, 11.289], [7.463, 6.527, 9.867], [5.148, 8.707, 5.822], [6.307, 1.23, 8.255], [0.181, 9.492, 7.407], [1.215, 7.669, 11.139], [2.672, 7.137, 11.485], [9.357, 8.299, 9.223], [4.97, 6.809, 10.559], [7.356, 5.138, 9.099], [5.132, 10.328, 6.078], [5.722, 6.66, 15.915], [1.743, 5.409, 5.878], [5.978, 4.854, 8.32], [10.485, 3.825, 11.36], [0.517, 6.892, 7.685], [3.423, 2.292, 9.79], [3.911, 6.117, 11.597], [0.481, 6.482, 6.111], [0.49, 7.967, 5.325], [2.345, 2.781, 5.392], [3.814, 0.568, 5.532], [4.697, 9.47, 10.256], [1.368, 8.479, 9.689], [10.012, 1.264, 11.435], [2.765, 4.144, 6.248], [6.256, 7.944, 6.753], [7.599, 3.932, 10.122], [6.102, 4.75, 12.316], [8.501, 5.274, 7.99], [4.261, 2.693, 12.629], [6.557, 0.323, 5.415], [7.849, 10.387, 6.346], [4.872, 0.468, 13.926], [8.496, 7.926, 11.809], [1.267, 0.123, 5.22], [0.9, 2.324, 9.436], [5.297, 0.058, 7.704], [2.272, 2.344, 8.563], [1.971, 1.234, 7.434], [5.749, 4.013, 6.929], [7.004, 6.656, 6.134], [8.21, 7.903, 10.264], [9.966, 2.221, 22.344], [2.479, 9.3, 17.24], [8.332, 3.973, 19.046], [9.802, 2.004, 15.618], [8.084, 1.943, 16.903], [3.568, 3.969, 22.771], [2.125, 7.468, 21.249], [4.716, 5.718, 22.337], [1.723, 3.893, 16.748], [8.103, 6.505, 14.568], [0.881, 3.03, 15.06], [9.964, 5.72, 22.353], [5.966, 5.719, 20.752], [6.008, 0.468, 22.718], [9.11, 2.05, 18.771], [0.043, 2.724, 17.506], [8.816, 7.471, 22.78], [5.459, 1.734, 17.506], [8.819, 0.477, 22.779], [8.977, 1.365, 14.017], [8.817, 3.968, 22.774], [4.714, 9.215, 22.343], [9.158, 5.886, 18.545], [0.715, 9.213, 20.768], [4.202, 6.163, 13.198], [3.955, 5.638, 18.907], [0.346, 5.455, 17.406], [0.759, 3.971, 22.717], [2.452, 7.446, 19.108], [2.591, 3.948, 19.146], [0.127, 0.238, 16.067], [3.243, 9.217, 20.955], [5.121, 4.11, 18.421], [2.927, 5.696, 17.16], [9.499, 7.535, 13.426], [8.495, 2.221, 20.955], [0.759, 0.47, 22.717], [7.381, 7.47, 21.246], [10.354, 0.359, 18.758], [3.567, 7.468, 22.77], [9.966, 9.219, 22.354], [1.462, 7.291, 17.148], [8.494, 9.222, 20.968], [3.24, 5.718, 20.954], [3.928, 6.002, 15.087], [0.722, 2.219, 20.762], [8.226, 9.421, 16.997], [3.059, 0.477, 19.196], [0.714, 5.723, 20.766], [3.246, 2.217, 20.961], [6.008, 3.975, 22.718], [3.943, 2.347, 18.735], [3.568, 0.466, 22.774], [9.122, 9.301, 18.935], [10.283, 7.749, 18.386], [7.535, 0.016, 11.706], [7.853, 7.525, 19.15], [7.382, 0.471, 21.251], [0.093, 7.93, 15.727], [8.493, 5.721, 20.964], [6.007, 7.465, 22.713], [3.845, 9.067, 18.749], [7.379, 3.971, 21.246], [6.375, 0.362, 16.444], [4.714, 2.218, 22.35], [7.812, 0.474, 19.2], [5.968, 2.225, 20.767], [2.713, 7.504, 15.411], [0.758, 7.47, 22.727], [5.968, 9.214, 20.76], [2.13, 3.968, 21.245], [2.131, 0.467, 21.247], [6.612, 4.268, 15.382], [5.492, 9.525, 17.655], [3.148, 4.143, 15.181], [6.496, 7.706, 17.594], [3.198, 9.401, 15.314], [4.955, 7.31, 18.711], [8.509, 1.269, 12.339], [9.562, 9.324, 15.766], [5.915, 3.298, 13.632], [1.503, 0.57, 17.665], [2.624, 2.541, 13.95], [3.277, 0.654, 14.304], [6.58, 3.441, 17.216], [5.899, 1.544, 14.665], [8.781, 9.259, 14.27], [2.67, 2.17, 17.232], [7.806, 5.882, 17.107], [7.61, 2.788, 12.427]]}, "structure_after_r2SCAN": {"cell_angstrom": [10.5, 10.5, 28.0], "elements": "Si O O O O O O Si O Si O O Si O Si Si O O O O O O O Si O Si Si Si O Si O O Si O Si O O O Si Si O O O O O O Si Si O O O O O O Si Si O O O O O Si Si O O O O Si O Si O Si Hf O O Hf O O Hf Hf Hf O O Hf O O Hf O O O O O O Hf Hf O O Hf O O O O O O O O Hf O O Hf O O Hf Hf O O Hf O O O O O O Hf O Hf O O O Hf O O O Hf Hf Hf Hf O O O O O Hf Hf O O O Mg Mg O Ge Ge Mg Mg Mg O Mg O O O O O", "tags": "111010101010111010011001010101100011111010010110000111001101001101000001211112221112221121212212111211121112221221221211222121111212212121212222111111111111111111", "positions_angstrom": [[7.542, 4.237, 11.687], [0.615, 8.366, 12.362], [0.323, 5.76, 13.319], [4.388, 4.452, 6.106], [0.316, 6.264, 10.75], [7.135, 4.186, 6.039], [2.029, 2.33, 11.858], [8.097, 5.47, 6.414], [8.72, 5.285, 12.053], [2.338, 1.19, 5.85], [6.205, 1.112, 9.856], [5.652, 2.505, 7.483], [5.34, 8.072, 9.646], [6.846, 8.829, 10.009], [7.158, 5.686, 15.441], [0.326, 8.301, 8.475], [5.255, -0.001, 12.33], [5.387, 7.601, 8.083], [7.51, 8.94, 7.017], [5.257, 9.636, 14.96], [3.472, 4.549, 11.016], [2.685, 3.723, 7.818], [7.8, 0.941, 7.607], [0.62, 2.322, 11.009], [9.202, 10.196, 5.461], [6.052, 10.299, 10.879], [0.176, 9.542, 5.793], [10.34, 5.211, 11.897], [9.549, 5.746, 5.713], [3.488, 2.931, 11.224], [7.457, 6.503, 9.868], [5.148, 8.707, 5.822], [6.307, 1.23, 8.255], [0.181, 9.492, 7.407], [1.24, 7.607, 11.103], [2.694, 7.053, 11.403], [9.353, 8.28, 9.205], [4.993, 6.758, 10.512], [7.36, 5.121, 9.09], [5.132, 10.328, 6.078], [5.753, 6.508, 15.8], [1.743, 5.409, 5.878], [5.978, 4.854, 8.32], [10.5, 3.706, 11.448], [0.517, 6.892, 7.685], [3.453, 2.221, 9.736], [3.931, 6.045, 11.51], [0.481, 6.482, 6.111], [0.49, 7.967, 5.325], [2.345, 2.781, 5.392], [3.814, 0.568, 5.532], [4.688, 9.44, 10.209], [1.367, 8.457, 9.689], [10.099, 1.152, 11.406], [2.765, 4.144, 6.248], [6.256, 7.944, 6.753], [7.642, 3.908, 10.096], [6.178, 4.683, 12.304], [8.501, 5.274, 7.99], [4.352, 2.58, 12.537], [6.557, 0.323, 5.415], [7.849, 10.387, 6.346], [4.936, 0.355, 13.85], [8.51, 7.911, 11.765], [1.267, 0.123, 5.22], [0.905, 2.354, 9.429], [5.297, 0.058, 7.704], [2.272, 2.344, 8.563], [1.971, 1.234, 7.434], [5.749, 4.013, 6.929], [7.004, 6.656, 6.134], [8.206, 7.88, 10.23], [10.035, 2.108, 22.163], [2.535, 9.193, 17.071], [8.378, 3.863, 18.888], [9.858, 1.951, 15.473], [8.16, 1.839, 16.772], [3.637, 3.856, 22.59], [2.195, 7.355, 21.068], [4.786, 5.604, 22.156], [1.776, 3.787, 16.59], [8.13, 6.429, 14.473], [0.947, 2.941, 14.911], [10.034, 5.607, 22.172], [6.035, 5.606, 20.571], [6.077, 0.354, 22.537], [9.182, 1.942, 18.603], [0.121, 2.639, 17.374], [8.886, 7.358, 22.598], [5.538, 1.599, 17.398], [8.889, 0.364, 22.598], [8.987, 1.246, 13.945], [8.887, 3.855, 22.593], [4.784, 9.102, 22.162], [9.214, 5.785, 18.379], [0.785, 9.1, 20.586], [4.248, 6.095, 13.099], [3.994, 5.524, 18.722], [0.382, 5.354, 17.231], [0.828, 3.858, 22.536], [2.497, 7.335, 18.936], [2.64, 3.837, 18.978], [0.208, 0.185, 15.891], [3.313, 9.104, 20.774], [5.161, 4.0, 18.243], [2.958, 5.588, 16.997], [9.526, 7.438, 13.331], [8.564, 2.108, 20.774], [0.829, 0.357, 22.536], [7.45, 7.357, 21.065], [10.423, 0.244, 18.587], [3.637, 7.355, 22.589], [10.036, 9.106, 22.173], [1.494, 7.183, 16.979], [8.564, 9.109, 20.787], [3.309, 5.605, 20.773], [3.964, 5.888, 14.962], [0.792, 2.106, 20.581], [8.304, 9.366, 16.831], [3.108, 0.365, 19.028], [0.783, 5.61, 20.584], [3.316, 2.104, 20.78], [6.078, 3.862, 22.537], [3.997, 2.226, 18.55], [3.638, 0.353, 22.593], [9.173, 9.198, 18.75], [10.331, 7.636, 18.233], [7.59, -0.028, 11.606], [7.903, 7.425, 18.982], [7.452, 0.358, 21.07], [0.136, 7.88, 15.592], [8.562, 5.608, 20.783], [6.077, 7.352, 22.532], [3.891, 8.956, 18.566], [7.448, 3.858, 21.064], [6.456, 0.229, 16.32], [4.784, 2.105, 22.169], [7.872, 0.363, 19.032], [6.038, 2.112, 20.586], [2.737, 7.386, 15.262], [0.828, 7.357, 22.546], [6.038, 9.101, 20.579], [2.199, 3.855, 21.064], [2.201, 0.354, 21.066], [6.714, 4.132, 15.268], [5.56, 9.396, 17.521], [3.232, 4.018, 15.053], [6.529, 7.568, 17.449], [3.22, 9.277, 15.135], [4.995, 7.193, 18.577], [8.565, 1.195, 12.253], [9.632, 9.293, 15.584], [5.994, 3.173, 13.541], [1.566, 0.458, 17.474], [2.701, 2.421, 13.848], [3.343, 0.55, 14.205], [6.643, 3.304, 17.082], [5.962, 1.427, 14.587], [8.8, 9.183, 14.124], [2.74, 2.056, 17.051], [7.858, 5.783, 16.97], [7.723, 2.743, 12.376]]}, "run_times": ["melt and quench of 2 cells with the learned potential PET-MAD, 64 runs (162 atoms): 1,965 to 5,062 s each on 4 vCPUs (AMD EPYC, Intel Xeon).", "r²SCAN relaxation, 128 runs (162 atoms): 95 to 1,274 s each on 16 vCPUs (AMD EPYC, Intel Xeon).", "HSE06 single point, 3 runs (162 atoms): 422 to 584 s each on 16 vCPUs (AMD EPYC)."]}